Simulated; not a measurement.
{"formula": "Ti2Rh", "space_group": "I4/mmm", "property": "phonon spectrum", "method": {"name": "harmonic phonons by finite displacements in r²SCAN", "program": "The DFT code for the forces and phonopy 4.13 for the interpolation, with our own scripts for the force constants and sums", "known_error": "In our tests on crystals that r²SCAN makes metals without moments, the entropy at 298 K was typically 2% from the measured one and at worst 13% too low (13 crystals), the highest optical frequency at Γ, without any longitudinal shift, typically 4% and at worst 14% (14), and the zone's boundary wasn't tested."}, "notes": ["The force constants are from frozen waves at 10 distinct wavevectors, on a superlattice that is at least 8 Å across.", "The electrons are smeared by 0.15 eV, which weakens any anomaly that comes from the Fermi surface.", "On a superlattice under 10 Å across the displacements may be off by 5% or more, since it has few of the long waves on which they rest.", "The sums over the modes are given whether or not the crystal survives to each temperature, and leave out anharmonicity, thermal expansion and the electrons' part.", "The k-points can move a metal's low modes far: in our tests a denser mesh raised one by half in one metal, and made a large imaginary one real in another.", "An instability that the Fermi surface causes between the calculated wavevectors could be missed, as could a weak one to a uniform strain.", "The Debye temperature is that of a Debye spectrum with the same mean frequency, and can lie far from the usual one, which rests on the sound waves.", "The dispersion's lines are in the reciprocal axes of the conventional cell, and run from Γ up to the wave that doubles the primitive cell. A point with * is interpolated, which is least sure for the lowest branches, and can make a real mode imaginary. On a superlattice under 10 Å across, a low mode with * can be off by half or more, as one was in our test of HfVGe.", "Wavevectors q are in the reciprocal axes of the conventional cell."], "values": {"has_imaginary_modes": false, "highest_frequency_cm-1": 349, "optical_frequencies_at_gamma_cm-1": [174, 174, 214, 262, 262, 349], "frequencies_at_zone_boundary_cm-1": {"q = (0, 0, 1)": [111, 111, 126, 129, 129, 246, 261, 261, 297], "q = (1/2, 0, 1/2)": [137, 149, 163, 206, 211, 213, 239, 312, 327], "q = (1/2, 1/2, 0)": [166, 170, 171, 243, 249, 256, 256, 307, 308]}, "dispersion_cm-1": {"(ζ, 0, 0)": {"ζ = 0": [0, 0, 0, 174, 174, 214, 262, 262, 349], "ζ = 1/4*": [91, 94, 142, 181, 190, 229, 248, 294, 320], "ζ = 1/2": [137, 149, 163, 197, 211, 212, 253, 303, 331], "ζ = 3/4*": [116, 126, 134, 160, 209, 231, 245, 284, 312], "ζ = 1": [111, 111, 126, 129, 129, 246, 261, 261, 297]}, "(ζ, ζ, 0)": {"ζ = 0": [0, 0, 0, 174, 174, 214, 262, 262, 349], "ζ = 1/8*": [64, 70, 110, 188, 192, 198, 269, 270, 333], "ζ = 1/4": [124, 128, 150, 182, 216, 250, 277, 286, 300], "ζ = 3/8*": [156, 164, 165, 207, 240, 265, 272, 298, 302], "ζ = 1/2": [166, 170, 171, 243, 249, 256, 256, 307, 308]}, "(0, 0, ζ)": {"ζ = 0": [0, 0, 0, 174, 174, 214, 262, 262, 349], "ζ = 1/4*": [32, 32, 49, 172, 172, 217, 262, 262, 342], "ζ = 1/2": [62, 62, 90, 163, 163, 225, 261, 261, 325], "ζ = 3/4*": [90, 90, 117, 146, 146, 238, 261, 261, 306], "ζ = 1": [111, 111, 126, 129, 129, 246, 261, 261, 297]}}, "density_of_states": {"bin_width_cm-1": 20, "percent_of_modes": [0, 0, 0, 1, 2, 4, 8, 13, 9, 7, 10, 8, 9, 8, 8, 11, 3, 0]}, "mean_frequency_cm-1": 213, "mean_frequency_by_element_cm-1": {"Ti": 244, "Rh": 151}, "debye_temperature_of_the_mean_frequency_K": 409, "widest_gap_cm-1": 0, "zero_point_energy_meV_per_atom": 39.7, "vibrational_free_energy_meV_per_atom": {"50 K": 40, "100 K": 38, "200 K": 25, "298 K": 1, "600 K": -111, "1000 K": -319}, "vibrational_entropy_J_per_K_mol_atoms": {"50 K": 1.2, "100 K": 6.6, "200 K": 18.2, "298 K": 26.8, "600 K": 43.4, "1000 K": 56.0}, "isochoric_heat_capacity_J_per_K_mol_atoms": {"50 K": 3.6, "100 K": 12.4, "200 K": 20.4, "298 K": 22.7, "600 K": 24.4, "1000 K": 24.7}, "isochoric_specific_heat_at_298_K_J_per_g_K": 0.343, "mean_on_site_force_constant_N_per_m": {"Ti": 177, "Rh": 147}, "rms_displacement_along_one_axis_at_298_K_Å": {"Ti": 0.062, "Rh": 0.064}, "rms_displacement_along_one_axis_at_0_K_Å": {"Ti": 0.04, "Rh": 0.034}, "rms_displacement_by_axis_at_298_K_Å": {"Ti": {"c": 0.064, "perpendicular to c": 0.061}, "Rh": {"c": 0.065, "perpendicular to c": 0.063}}}, "measured": ["Measured on Ti2Rh (phase not stated): Debye temperature 478 K (calorimetric)."], "structure": {"cell": {"a": 3.049, "c": 9.808}, "sites": [["Ti", "4e", 0, 0, 0.3384], ["Rh", "2a", 0, 0, 0]], "relaxed_in": "r²SCAN", "starting_structure": "a calculated one from the Materials Project"}, "ground_state": {"method": "r²SCAN", "program": "dft", "energy_above_hull_meV_per_atom": 0, "magnetic_order": "none"}, "notes_on_the_results": {"notes": ["The zone's boundary is listed only where a wave doubles the cell. The softest mode there has 96% of its kinetic energy on Rh, and moves the atoms mostly perpendicular to c. Rh moves furthest.", "The spectrum has no gap wider than 6 cm⁻¹."]}, "run_times": {"this_property": ["r²SCAN single point (3 atoms, 3,200 k-points): 5 s on 4 vCPUs (AMD EPYC).", "r²SCAN single point, 24 runs: from 12 s (3 atoms, 3,200 k-points) to 66 s (6 atoms, 1,600 k-points) on 16 vCPUs, summing to 16 min.", "phonopy, phonon spectrum and thermal properties from given force constants (3 atoms): 2 s on 4 vCPUs (Intel Xeon).", "phonopy, phonon density of states from given force constants (3 atoms): 2 s on 4 vCPUs (Intel Xeon).", "phonopy, phonon dispersion from given force constants (3 atoms): 1 s on 4 vCPUs (Intel Xeon).", "Together these used 4.2 vCPU-hours."]}}